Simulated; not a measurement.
{"property": "XPS core-level shifts at a defect", "host": "quartz-type GeO₂", "formula": "GeO2", "space_group": "P3_121", "defect": "an interstitial H next to an interstitial H", "symbol": "H_i–H_i(0)", "charge": 0, "series": ["Core-level shifts of the host's atoms around an interstitial guest next to an interstitial H in quartz-type GeO₂"], "method": "Every value is calculated by DFT, and not measured, in the plane-wave PAW program VASP 6.6.1. The cell has 126 sites, on a lattice from r²SCAN in our DFT code, with one mean-value k-point, a cutoff of 410 eV, a finer grid for the density than usual and the PAW files Ge_d_GW, H and O. The start is the lowest state of this charge in an earlier search of many sites, shapes and spins, in r²SCAN and HSE06. Its relaxation is in the meta-GGA r²SCAN, as a closed shell. That state's bonds, charges and core levels are used to choose at most three atoms, within 5.5 Å of the defect. On that structure, r²SCAN, the screened hybrid HSE06 and the GGA PBEsol give each one's binding energy as the difference of two total energies (ΔSCF), without and with a whole core hole. Its electron leaves the cell, the valence electrons relax, and the atoms and the other core electrons are held. The hole has no spin, and there is no spin–orbit coupling. Such an energy holds a constant of the PAW file, so only its shift is given, from a reference in the same supercell. Our own code aligns each cell with the perfect one by its far atoms' core levels, and takes out the potential of a charged defect's images, as Kumagai and Oba's point charges (Phys. Rev. B 89, 195205) in the crystal's calculated static permittivity. Bader charges are from critic2, with the smooth valence density summed in the whole density's basins, so they can differ from all-electron ones. The warm-ups start from neutral atoms' density, which in a charged cell draws a harmless warning from VASP's mixer (BRMIX).", "definitions": "A positive shift is to a higher binding energy. It's that between two peaks of one sample, with one Fermi level, in the limit of few defects. A defect that moves the Fermi level also moves all the peaks together, which isn't counted. A charged defect's own potential is counted, with no screening by free carriers or by a nearby defect of the other sign. The initial-state part is from the Kohn–Sham core level in the ground state, and the screening part is the rest, which is negative where the electrons screen the hole better than at the reference. The final state is the one that an SCF with a closed shell reached, and there are no satellites, widths or intensities. Few atoms lie beside a dilute defect, so a shift doesn't show that its peak could be seen. A small v is a vacancy.", "lab_check": "This method missed its lab check, whose mark was a mean miss of 25%. On 36 shifts of a host's atom with one or two known bonds changed, r²SCAN's mean miss was 0.63 eV, or 56% of the measured shifts' mean size (59% in HSE06 and 52% in PBEsol). Of the 34 that were measured at 0.3 eV or more, it gave 33 the right sign and 1 almost no shift, but it gave the smaller shift of Si–H in silicon the wrong sign. All are lines of O, C, Si, Ge or As, so no metal's line was checked, and none was measured at a lone defect in a bulk crystal. They are of the same bond at a surface, at an interface or in a film, where its strain, screening and charge differ. Our shift was too large in 13 of the 14 where our defect was charged (mostly O–H), and too small in 15 of the 22 where it was neutral. On 6 shifts between two forms of a guest, mostly in heavily doped or implanted samples, r²SCAN's mean miss was 2.55 eV (89%), with every sign right. Most of that miss is from two shifts in SiO₂ between forms of opposite charge, which it made about 2.5 times too large.", "known_error": "In our tests in r²SCAN, a cell about twice as large moved 35 shifts at 16 charged defects by a mean 0.02 eV (1.5% of their mean size) and at most 0.08, and 12 shifts at 6 neutral ones by a mean 0.04 eV (6%) and at most 0.15, at a deep defect in silicon. A cutoff of 600 eV with harder PAW files for the light elements moved 20 shifts by a mean 0.01 eV (0.7%). Like atoms' core levels in the perfect cells differ by up to 0.04 eV, and mostly by under 0.01, so a shift of under 0.1 eV means little. Searching 61 defects again, with three times the random moves, found a lower state at 7 of their 183 stable charges (4%).", "notes": ["H has no core level."], "lines": [{"line": "O 1s", "atom": "O6", "which": "of the O at and around the defect, the one with the largest initial-state shift, which is on or near a site of its own, 2.2 Å from the nearest part of the defect", "neighbours_in_r²SCAN": "2 Ge at 1.74 to 1.75 Å", "Bader_charge_in_r²SCAN_e": -1.27, "against": "the line of O in the perfect crystal", "shift_eV": {"r²SCAN": -0.13, "HSE06": -0.13, "PBEsol": -0.12}, "agreement_between_methods": "The three methods agree on the sign. They span 0.01 eV, or 8% of their mean size.", "parts_in_r²SCAN_eV": {"initial_state": -0.16, "screening": 0.03}, "alignment_and_images_included_in_r²SCAN_eV": 0.02, "reference_sites_in_r²SCAN": [{"neighbours": "2 Ge at 1.75 to 1.76 Å", "Bader_charge_e": -1.26}]}, {"line": "Ge 2p", "atom": "Ge17", "which": "of the Ge at and around the defect, the one with the largest initial-state shift, which is on or near a site of its own, 3.4 Å from the nearest part of the defect", "neighbours_in_r²SCAN": "4 O at 1.74 to 1.75 Å", "Bader_charge_in_r²SCAN_e": 2.52, "against": "the line of Ge in the perfect crystal", "shift_eV": {"r²SCAN": -0.04, "HSE06": -0.04, "PBEsol": -0.04}, "agreement_between_methods": "The three methods agree that it's within 0.1 eV of zero. They span 0.00 eV.", "parts_in_r²SCAN_eV": {"initial_state": -0.04, "screening": 0.0}, "alignment_and_images_included_in_r²SCAN_eV": 0.02, "reference_sites_in_r²SCAN": [{"neighbours": "4 O at 1.75 to 1.76 Å", "Bader_charge_e": 2.52}]}], "structure_in_r²SCAN": {"shape": "One H lies between the sites, with 1 H at 0.74 Å and 2 O at 2.14 to 2.16 Å. One H lies between the sites, with 1 H at 0.74 Å and 4 O at 2.14 to 2.53 Å. Those two atoms are 0.74 Å apart.", "largest_force_eV_per_Å": 0.02, "nearest_and_most_shifted_atoms": {"columns": "atom, x, y and z (Å from the defect's middle), Bader charge (e), and initial-state shift (eV; Ge 2p and O 1s) from its own site in the perfect crystal, or for one of the defect's own atoms from its reference", "rows": ["H1 0.176 -0.323 -0.014 +0.01 –", "H2 -0.176 0.323 0.014 -0.02 –", "O3 -0.524 1.704 1.605 -1.26 -0.06", "O4 -1.076 -1.986 -0.496 -1.27 -0.15", "O5 -1.201 1.322 -1.596 -1.26 -0.07", "O6 2.257 -0.058 0.508 -1.27 -0.16", "Ge7 -1.939 -1.458 0.936 +2.53 +0.04", "Ge8 2.240 0.958 -0.920 +2.53 +0.03", "O9 1.365 0.261 -2.280 -1.26 +0.01", "O10 -0.887 -1.052 2.289 -1.26 +0.02", "O11 -2.892 -0.085 0.422 -1.27 +0.00", "O12 1.535 2.474 -0.406 -1.26 -0.01", "Ge13 -0.298 0.496 2.862 +2.52 +0.02", "Ge14 -0.272 0.521 -2.855 +2.52 +0.02", "Ge15 0.587 2.914 1.006 +2.52 +0.00", "Ge16 -2.799 0.956 -0.990 +2.52 +0.01", "Ge17 3.182 -1.457 0.972 +2.52 -0.04", "O18 -1.106 1.089 4.300 -1.26 -0.04", "O19 -0.388 1.512 -4.297 -1.26 -0.04", "O20 4.576 1.545 1.457 -1.26 -0.05"]}, "primitive_cell_Å": ["4.9873 0.0000 0.0000", "-2.4936 4.3191 0.0000", "0.0000 0.0000 5.6746"], "supercell_matrix": [[0, 1, -2], [2, -1, 0], [-3, -2, 0]], "nearest_image_Å": 12.4}, "run_times": ["r²SCAN relaxation in VASP, with core levels and a triplet's single point (128 atoms): 1,467 s on 16 vCPUs (AMD EPYC).", "r²SCAN relaxation of the perfect cell in VASP, with core levels (126 atoms): 855 s on 16 vCPUs (AMD EPYC).", "r²SCAN single points without a core hole and with each, in VASP, from a semilocal warm-up, 3 runs (126 to 128 atoms): 599 to 1,229 s each on 16 vCPUs (AMD EPYC).", "HSE06 single point without a core hole, in VASP, from a semilocal warm-up, 2 runs (126 to 128 atoms): 1,327 to 1,819 s each on 16 vCPUs (AMD EPYC).", "HSE06 single point with a core hole, in VASP, from a semilocal warm-up, 4 runs (126 to 128 atoms): 1,235 to 1,717 s each on 16 vCPUs (AMD EPYC).", "PBEsol single points without a core hole and with each, in VASP, from a semilocal warm-up, 3 runs (126 to 128 atoms): 282 to 409 s each on 16 vCPUs (AMD EPYC).", "PBEsol single point without a core hole, in VASP, from a semilocal warm-up (126 atoms): 123 s on 16 vCPUs (AMD EPYC).", "r²SCAN single point in VASP, and its Bader charges in critic2, 2 runs (126 to 128 atoms): 434 to 512 s each on 16 vCPUs (AMD EPYC)."]}